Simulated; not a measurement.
{"series": "A metal's adatom takes a ligand from the terrace and desorbs (the metal and its face: Rh on Rh(111); the atoms of that element that it already has: 2; its other ligands, which are O atoms: 0; the atoms of that element on the cell's terrace: 1)", "what_changes": "the element that it takes", "about": "These values are gathered from the members' own records, and the series may have further members that aren't given here. A pair of members is compared in the methods that have both. The methods disagree on it if two put it in opposite orders, each by more than any stated margin, and it's otherwise too close to tell if one is within that margin. Signs are counted likewise. A percentage is null where the mean size is within the margin. Agreement between methods doesn't show that they're right.", "quantities": [{"quantity": "the barrier to the ligand's uptake, from the lowest earlier minimum, in eV", "methods_and_checks": ["Plane-wave PAW DFT on slabs in the DFT code, with no zero-point terms. A learned potential proposed the structures, r²SCAN+rVV10 converged them, and any other method is a single point on those. This sort of step hasn't been checked against measurements. In a related check of 14 measured bonds of H, O, Cl and I atoms to metals, r²SCAN+rVV10 overbound by a mean 12% (28% in the four with a halogen), where RPBE erred by 5%. The methods' agreement is therefore also counted without them. Each member's path starts from just one arrangement. So a difference of several tenths of an eV, or as much as a barrier itself, may only reflect the side from which the ligand comes, or a missed path."], "members": [{"member": "F", "note": "Its own record lists a doubt. The barrier counts from before a move of 2.8 Å to the path's start, whose own saddle wasn't located. Its path ends 0.22 eV above the lowest adsorbed product found. ", "r²SCAN+rVV10": 0.44, "rev-vdW-DF2": 0.44, "RPBE": 0.41}, {"member": "Cl", "note": "Its own record lists a doubt. The barrier counts from before a move of 1.4 Å to the path's start, whose own saddle wasn't located. ", "r²SCAN+rVV10": 0.42, "rev-vdW-DF2": 0.37, "RPBE": 0.42}, {"member": "Br", "note": "Its own record lists a doubt. One of its adsorbed product's ligands still sits in a hollow of the terrace.", "r²SCAN+rVV10": 0.29, "rev-vdW-DF2": 0.24, "RPBE": 0.22}], "agreement": {"margin": 0.03, "rev-vdW-DF2 against r²SCAN+rVV10": {"on_each_member's_sign": {"agree": 3, "disagree": 0}, "on_each_pair's_order": {"agree": 2, "disagree": 0, "too_close_to_tell": 1}, "mean_difference": -0.0333, "mean_absolute_difference_as_percent_of_the_mean_size": 8.7, "mean_absolute_difference_in_changes_between_members_as_percent_of_their_mean_size": 33.3}, "RPBE against r²SCAN+rVV10": {"on_each_member's_sign": {"agree": 3, "disagree": 0}, "on_each_pair's_order": {"agree": 2, "disagree": 0, "too_close_to_tell": 1}, "mean_difference": -0.0333, "mean_absolute_difference_as_percent_of_the_mean_size": 8.7, "mean_absolute_difference_in_changes_between_members_as_percent_of_their_mean_size": 46.7}}}, {"quantity": "the reaction energy of the ligand's uptake, to the lowest adsorbed product found, in eV", "methods_and_checks": ["Plane-wave PAW DFT on slabs in the DFT code, with no zero-point terms. A learned potential proposed the structures, r²SCAN+rVV10 converged them, and any other method is a single point on those. This sort of step hasn't been checked against measurements. In a related check of 14 measured bonds of H, O, Cl and I atoms to metals, r²SCAN+rVV10 overbound by a mean 12% (28% in the four with a halogen), where RPBE erred by 5%. The methods' agreement is therefore also counted without them."], "members": [{"member": "F", "note": "Its own record lists a doubt.", "r²SCAN+rVV10": 0.15, "rev-vdW-DF2": 0.05, "RPBE": -0.12}, {"member": "Cl", "note": "Its own record lists a doubt.", "r²SCAN+rVV10": 0.32, "rev-vdW-DF2": 0.25, "RPBE": 0.29}, {"member": "Br", "note": "Its own record lists a doubt. One of its adsorbed product's ligands still sits in a hollow of the terrace.", "r²SCAN+rVV10": 0.28, "rev-vdW-DF2": 0.24, "RPBE": 0.21}], "agreement": {"margin": 0.03, "rev-vdW-DF2 against r²SCAN+rVV10": {"on_each_member's_sign": {"agree": 3, "disagree": 0}, "on_each_pair's_order": {"agree": 2, "disagree": 0, "too_close_to_tell": 1}, "mean_difference": -0.07, "mean_absolute_difference_as_percent_of_the_mean_size": 28.0, "mean_absolute_difference_in_changes_between_members_as_percent_of_their_mean_size": 35.3}, "RPBE against r²SCAN+rVV10": {"on_each_member's_sign": {"agree": 2, "disagree": 1}, "on_each_pair's_order": {"agree": 3, "disagree": 0}, "mean_difference": -0.123, "mean_absolute_difference_as_percent_of_the_mean_size": 49.3, "mean_absolute_difference_in_changes_between_members_as_percent_of_their_mean_size": 141.2}}}, {"quantity": "the desorption energy of the lowest adsorbed product found, in eV", "methods_and_checks": ["Plane-wave PAW DFT on slabs in the DFT code, with no zero-point terms. A learned potential proposed the structures, r²SCAN+rVV10 converged them, and any other method is a single point on those. This sort of step hasn't been checked against measurements. In a related check of 14 measured bonds of H, O, Cl and I atoms to metals, r²SCAN+rVV10 overbound by a mean 12% (28% in the four with a halogen), where RPBE erred by 5%. The methods' agreement is therefore also counted without them."], "members": [{"member": "F", "note": "Its own record lists a doubt.", "r²SCAN+rVV10": 3.95, "rev-vdW-DF2": 3.66, "RPBE": 2.43}, {"member": "Cl", "note": "Its own record lists a doubt.", "r²SCAN+rVV10": 5.27, "rev-vdW-DF2": 4.9, "RPBE": 3.02}, {"member": "Br", "note": "Its own record lists a doubt. One of its adsorbed product's ligands still sits in a hollow of the terrace.", "r²SCAN+rVV10": 5.83, "rev-vdW-DF2": 5.4, "RPBE": 3.38}], "agreement": {"margin": 0.03, "all methods but RPBE": {"on_each_member's_sign": {"agree": 3, "disagree": 0}, "on_each_pair's_order": {"agree": 3, "disagree": 0}}, "all methods": {"on_each_member's_sign": {"agree": 3, "disagree": 0}, "on_each_pair's_order": {"agree": 3, "disagree": 0}}, "rev-vdW-DF2 against r²SCAN+rVV10": {"on_each_member's_sign": {"agree": 3, "disagree": 0}, "on_each_pair's_order": {"agree": 3, "disagree": 0}, "mean_difference": -0.363, "mean_absolute_difference_as_percent_of_the_mean_size": 7.2, "mean_absolute_difference_in_changes_between_members_as_percent_of_their_mean_size": 7.4}, "RPBE against r²SCAN+rVV10": {"on_each_member's_sign": {"agree": 3, "disagree": 0}, "on_each_pair's_order": {"agree": 3, "disagree": 0}, "mean_difference": -2.07, "mean_absolute_difference_as_percent_of_the_mean_size": 41.3, "mean_absolute_difference_in_changes_between_members_as_percent_of_their_mean_size": 49.5}}}, {"quantity": "the reaction energy, to the product in the gas, in eV", "methods_and_checks": ["Plane-wave PAW DFT on slabs in the DFT code, with no zero-point terms. A learned potential proposed the structures, r²SCAN+rVV10 converged them, and any other method is a single point on those. This sort of step hasn't been checked against measurements. In a related check of 14 measured bonds of H, O, Cl and I atoms to metals, r²SCAN+rVV10 overbound by a mean 12% (28% in the four with a halogen), where RPBE erred by 5%. The methods' agreement is therefore also counted without them."], "members": [{"member": "F", "note": "Its own record lists a doubt.", "r²SCAN+rVV10": 4.1, "rev-vdW-DF2": 3.71, "RPBE": 2.31}, {"member": "Cl", "note": "Its own record lists a doubt.", "r²SCAN+rVV10": 5.59, "rev-vdW-DF2": 5.16, "RPBE": 3.31}, {"member": "Br", "note": "Its own record lists a doubt. One of its adsorbed product's ligands still sits in a hollow of the terrace.", "r²SCAN+rVV10": 6.12, "rev-vdW-DF2": 5.64, "RPBE": 3.59}], "agreement": {"margin": 0.03, "all methods but RPBE": {"on_each_member's_sign": {"agree": 3, "disagree": 0}, "on_each_pair's_order": {"agree": 3, "disagree": 0}}, "all methods": {"on_each_member's_sign": {"agree": 3, "disagree": 0}, "on_each_pair's_order": {"agree": 3, "disagree": 0}}, "rev-vdW-DF2 against r²SCAN+rVV10": {"on_each_member's_sign": {"agree": 3, "disagree": 0}, "on_each_pair's_order": {"agree": 3, "disagree": 0}, "mean_difference": -0.433, "mean_absolute_difference_as_percent_of_the_mean_size": 8.2, "mean_absolute_difference_in_changes_between_members_as_percent_of_their_mean_size": 4.5}, "RPBE against r²SCAN+rVV10": {"on_each_member's_sign": {"agree": 3, "disagree": 0}, "on_each_pair's_order": {"agree": 3, "disagree": 0}, "mean_difference": -2.2, "mean_absolute_difference_as_percent_of_the_mean_size": 41.7, "mean_absolute_difference_in_changes_between_members_as_percent_of_their_mean_size": 36.6}}}]}